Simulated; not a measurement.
{"formula": "La5O4(SeO3)2Cl3", "space_group": "C2/m", "property": "effective masses", "method": {"name": "r²SCAN without spin–orbit coupling or phonons, as the bare bands' conductivity masses, averaged over each edge's carriers at 300 K", "program": "The DFT code and BoltzTraP2 26.3.1"}, "notes": ["A carrier's mass is the harmonic mean over directions.", "The distance to the next band is the least at one k-point, among the states within 0.1 eV of the edge.", "Values are capped at 50 mₑ. A heavier mass is only rough, and the interpolation's noise can make it far too light.", "Coordinates of k are in the reciprocal axes of the conventional cell.", "The remaining notes are on the crystal's structure and ground state.", "The gap in r²SCAN is typically 20 to 30% too narrow, by our tests."], "caution": "Some of these results are doubtful; see the notes after them.", "structure": {"cell": {"a": 13.021, "b": 5.659, "c": 10.067, "beta": 92.34}, "sites": [["La", "2a", 0, 0, 0], ["La", "4i", 0.2927, 0, 0.1105], ["La", "4i", 0.388, 0, 0.7535], ["Se", "4i", 0.0807, 0, 0.6876], ["Cl", "2d", 0, 0.5, 0.5], ["Cl", "4i", 0.1735, 0, 0.3621], ["O", "4i", 0.206, 0, 0.7339], ["O", "8j", 0.0442, 0.2317, 0.7881], ["O", "8j", 0.1473, 0.2548, 0.0612]], "relaxed_in": "r²SCAN", "starting_structure": "a calculated one from the Open Quantum Materials Database"}, "values": {"electron_mass_mₑ": 3.2, "electron_masses_by_direction_mₑ": {"along b": 1.5, "at 10° from [101]": 5.8, "at 25° from [10−1]": 8.5}, "electron_density_of_states_mass_mₑ": 3.1, "effective_density_of_conduction_states_at_300_K_per_cm3": 1.3e+20, "conduction_bottom_at": "Γ", "distance_to_the_next_conduction_band_eV": 0.34, "hole_mass_mₑ": 3.1, "hole_masses_by_direction_mₑ": {"along b": 1.1, "along a": 12, "normal to the ab plane": "over 50"}, "hole_density_of_states_mass_mₑ": 5.7, "effective_density_of_valence_states_at_300_K_per_cm3": 3.4e+20, "valence_top_at": "zone-boundary point k = (1, 0, −0.5)", "distance_to_the_next_valence_band_eV": 0.06}, "ground_state": {"method": "r²SCAN", "program": "dft", "energy_above_hull_meV_per_atom": 13, "magnetic_order": "none"}, "notes_on_the_results": {"notes": ["Holes, whose edge lies at the zone-boundary point k = (1, 0, −0.5): 1.11 mₑ along b, 12.5 along a and 600 normal to the ab plane, with a harmonic mean of 3.06. Their density-of-states mass, with all bands and valleys, is 5.68 mₑ. At the edge's own wavevector, the next band lies 0.06 eV lower. Among the states within 0.1 eV of the edge, that vertical distance is no smaller."], "on_the_method": {"known_error": "We have no test on bands as narrow as its electrons' and holes', whose masses depend strongly on the functional, and whose real carriers often hop as small polarons."}}, "run_times": {"this_property": ["r²SCAN single point with band energies, 5 runs (20 atoms, 30 k-points): from 23 s (bands at 50 k-points) to 2.2 min (bands at 320 k-points) on 16 vCPUs (Intel Xeon), summing to 6.0 min.", "r²SCAN single point with band energies (20 atoms, 30 k-points, bands at 1 k-point): 13 s on 4 vCPUs (Intel Xeon).", "BoltzTraP2, band interpolation and Boltzmann transport (20 atoms, 7 bands, 556 irreducible k-points): 7 s on 4 vCPUs (AMD EPYC).", "Together these used 98 vCPU-minutes."]}}